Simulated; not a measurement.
{"formula": "Dy(OH)3", "space_group": "P6_3/m", "property": "relaxed structure and formation energy", "method": {"name": "r²SCAN", "program": "our DFT code", "known_error": "On compounds of trivalent lanthanides with 4f in the core in our tests, it missed measured volumes by 1.5% and five formation enthalpies by 0.1 eV per atom on average. Its competing phases and elements may have used any of our builds. Put on one zero, their energies agreed within 0.13 meV per atom in nine of ten, but about one magnetic run in fifty ended in another state."}, "notes": ["A learned potential took the relaxation's first steps, and DFT finished it. No distortion of lower symmetry was looked for, except any that an order of spins or orbitals brings, so the crystal may be unstable against one.", "The hull is built from a list of measured and predicted phases of these elements, in the same method. Most of those were relaxed by a learned potential and then loosely by DFT, which in a few left the potential's cell as it was.", "The formation energy leaves out zero-point energy, which matters with so much hydrogen.", "The formation energy is relative to hcp Dy (taken without spin, though weak 5d moments would lower that metal by about 20 meV per atom in r²SCAN with 4f frozen), O₂ molecules and H₂ molecules.", "Dy is calculated as trivalent, with its 4f electrons held in the core, so their moment and levels are left out. Its PAW file is pslibrary's, regenerated with an added f projector that was set by agreement with VASP.", "Holding 4f in the core leaves false steps in formation energy from one lanthanide to the next. In our tests against measurement, and relative to La₂O₃, the sesquioxides in plain r²SCAN are bound too weakly by 0.4 eV for each Pr, 0.25 for Nd and 0.1 for Sm, and too strongly by up to 0.1 for Tb to Er and 0.2 for Tm. Gd's and Lu's, with 4f in the valence, are 0.15 and 0.2 too weak on that scale. The steps are smaller in alloys. The energy above the hull mostly cancels these steps. A frozen 4f shell overstates the lanthanides' contraction. In our r²SCAN tests against measured cells, insulators' volumes were typically 2% too large with Pr or Nd and 1 to 2% too small with Dy to Tm, against 0.5% too large with Y, La or Lu.", "The gap in r²SCAN is usually too narrow, but the 4f levels that are left out, above all Pr's and Tb's, can really lie inside a wide gap, and make the real one narrower still."], "caution": "Some of these results are doubtful; see the notes after them.", "values": {"formation_energy_eV_per_atom": -2.126, "energy_above_hull_meV_per_atom": 0, "band_gap_eV": 4.36, "gap_is_direct": true, "least_direct_gap_eV": 4.36, "density_g_per_cm3": 5.94, "volume_Å3_per_atom": 8.53, "magnetic_order_without_4f_moments": "none", "dimensions_of_bonding": 3, "is_polar": false, "nearest_neighbours_Å": {"O–H": 0.96, "Dy–O": 2.4}, "neighbours": {"Dy": "9 O (6 at 2.40 and 3 at 2.44 Å) [DyO₉ tricapped trigonal prism]", "O": "1 H at 0.96 Å and 3 Dy (2 at 2.40 and 1 at 2.44 Å)", "H": "1 O at 0.96 Å, facing 2 O at 2.32 Å (O–H···O 115°)"}, "shortest_distances_of_other_pairs_Å": {"Dy–Dy": 3.53}, "lowest_mixture_of_other_formulas": [{"formula": "DyO(OH)", "space_group": "P2_1/m", "share_of_atoms": 0.571, "formation_energy_eV_per_atom": -2.897, "structure_is_by_analogy": true}, {"formula": "H2O", "space_group": "Cmc2_1", "share_of_atoms": 0.429, "formation_energy_eV_per_atom": -1.045, "structure_is_from": "the Materials Project"}], "energy_above_that_mixture_meV_per_atom": -23}, "measured": ["Measured at an unlisted temperature: a = 6.286 Å and c = 3.577 Å (Beall et al., Journal of Inorganic and Nuclear Chemistry 39, 65, 1977; COD 4031385). The relaxed volume is 2.4% smaller. In the measured cell, the relaxed fractional coordinates put every atom within 0.09 Å of its measured place.", "The measured net moment is 9.6 μB per formula unit, along c, by magnetisation measurements, on a single crystal (Wolf et al., Journal of Applied Physics, 1968). The calculation holds the 4f electrons of Dy in the core, and so leaves out their moments.", "The measured highest Raman-active phonon that isn't an LO mode is about 3600 cm⁻¹, an O–H stretching mode, by Raman spectroscopy, on a powder (Smith-Schmitz and Gysi, 2024).", "A measured moment includes the orbital part, which a calculation without spin–orbit coupling leaves out.", "Measured: density 5.86 g/cm³.", "Measured: density 5780 kg/m³, or 5.78 g/cm³ (hexagonal).", "Measured: density 5780 kg/m³ (hexagonal).", "Measured: volume 8.74 Å³/atom (diffraction)."], "structure": {"cell": {"a": 6.253, "c": 3.527}, "sites": [["Dy", "2c", "1/3", "2/3", 0.25], ["O", "6h", 0.3955, 0.0837, 0.25], ["H", "6h", 0.2762, 0.1381, 0.25]], "relaxed_in": "r²SCAN", "before_relaxation": {"source": "a measured one from the Crystallography Open Database", "space_group": "P6_3/m", "cell": {"a": 6.286, "c": 3.577}, "sites": [["Dy", "2c", "1/3", "2/3", 0.25], ["O", "6h", 0.3947, 0.0838, 0.25], ["H", "6h", 0.29, 0.14, 0.25]]}}, "notes_on_the_results": {"notes": ["Through its 9 O, Dy shares faces with 2 Dy, and edges with 6 Dy.", "Learned potentials relaxed some other structures of this formula and put them higher, and DFT didn't calculate them, so one may still be lower. The nearest is in space group R-3, and is estimated to lie about 25 meV per atom higher.", "The relaxed crystal is itself among the listed phases, one from the Materials Project, and the Materials Project or the COD lists a sample in its space group.", "No moments survive from a start with parallel spins.", "The band gap is direct, at Γ."]}, "run_times": {"relaxation_and_ground_state": ["Our DFT code, r²SCAN single point, 2 runs (14 atoms): 6 s (112 k-points, spin-polarised) and 6 s (396 k-points) on 4 vCPUs (AMD EPYC).", "Our DFT code, r²SCAN relaxation (14 atoms, 112 k-points, 6 steps): 8 s on 4 vCPUs (AMD EPYC).", "Our DFT code, r²SCAN single point with band energies, 2 runs (14 atoms, 112 k-points): 4 s (bands at 3 k-points) and 7 s (bands at 91 k-points) on 4 vCPUs (AMD EPYC).", "Together these used 2.1 vCPU-minutes."]}}